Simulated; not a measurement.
{"formula": "Ti3MoGa4", "space_group": "Pmn2_1", "property": "relaxed structure and formation energy", "method": {"name": "r²SCAN", "program": "dft", "known_error": "On alloys and other crystals with few anions or none in our tests, it missed measured formation enthalpies by 0.05 eV per atom and volumes by 1.5% on average. Its competing phases and elements may have used any of our builds. Put on one zero, their energies agreed within 0.13 meV per atom in nine of ten, but about one magnetic run in fifty ended in another state."}, "notes": ["A learned potential took the relaxation's first steps, and DFT finished it. No distortion of lower symmetry was looked for, except any that an order of spins or orbitals brings, so the crystal may be unstable against one.", "The hull is built from a list of measured and predicted phases of these elements, in the same method. Most of those were relaxed by a learned potential and then loosely by DFT, which in a few left the potential's cell as it was.", "In our tests the cohesive energies of 22 transition metals missed by 0.4 eV per atom on average, and a compound carries its elements' errors in proportion.", "The states at the Fermi level are averaged over about 0.1 eV.", "A label such as Ti1 counts that element's sites, in the structure's order.", "The formation energy is relative to ω-Ti (lower in r²SCAN than its usual form), bcc Mo and α-Ga.", "Our list of phases has no other structure of this formula, so none was compared."], "structure": {"cell": {"a": 8.42, "b": 5.4, "c": 5.401}, "sites": [["Ti", "2a", 0, 0.0311, 0], ["Ti", "4b", 0.25, 0.2626, 0.2802], ["Mo", "2a", 0, 0.4801, 0.554], ["Ga", "2a", 0, 0.5227, 0.0488], ["Ga", "2a", 0, 0.9861, 0.51], ["Ga", "4b", 0.2352, 0.7606, 0.2788]], "relaxed_in": "r²SCAN", "before_relaxation": {"source": "a calculated one from the Alexandria database", "space_group": "Pmn2_1", "cell": {"a": 8.477, "b": 5.43, "c": 5.434}, "sites": [["Ti", "2a", 0, 0.0297, 0], ["Ti", "4b", 0.25, 0.2617, 0.2791], ["Mo", "2a", 0, 0.4798, 0.5523], ["Ga", "2a", 0, 0.5213, 0.0466], ["Ga", "2a", 0, 0.9862, 0.5098], ["Ga", "4b", 0.2365, 0.76, 0.2774]]}}, "values": {"formation_energy_eV_per_atom": -0.408, "energy_above_hull_meV_per_atom": 66, "cohesive_energy_eV_per_atom": 4.29, "band_gap_eV": 0.0, "states_at_fermi_level_per_eV_per_atom": 0.55, "unenhanced_sommerfeld_coefficient_mJ_per_K2_per_mol_of_atoms": 1.3, "density_g_per_cm3": 7.01, "volume_Å3_per_atom": 15.35, "magnetic_order": "none", "dimensions_of_bonding": 3, "is_polar": true, "nearest_neighbours_Å": {"Ga–Ga": 2.64, "Ti–Ga": 2.66, "Mo–Ga": 2.68}, "neighbours": {"Ti1": "8 Ga at 2.66 to 2.89 Å, 4 Ti (2 at 2.88 and 2 at 2.89 Å) and 1 Mo at 3.42 Å", "Ti2": "8 Ga at 2.69 to 2.89 Å, 2 Mo at 2.80 and 2.83 Å and 2 Ti at 2.88 and 2.89 Å [cuboctahedron]", "Mo": "8 Ga at 2.68 to 2.90 Å and 5 Ti (2 at 2.80, 2 at 2.83 and 1 at 3.42 Å)", "Ga1": "6 Ti at 2.67 to 2.82 Å, 4 Ga (2 at 2.67 and 2 at 3.07 Å) and 2 Mo at 2.68 and 2.74 Å", "Ga2": "4 Ga (2 at 2.64 and 2 at 2.99 Å), 6 Ti at 2.66 to 2.89 Å and 2 Mo at 2.68 and 2.74 Å [cuboctahedron]", "Ga3": "4 Ga (2 at 2.64 to 2.67 and 2 at 2.99 to 3.07 Å), 6 Ti at 2.69 to 2.89 Å and 2 Mo at 2.85 and 2.90 Å [cuboctahedron]"}, "lowest_mixture_of_other_formulas": [{"formula": "Ti3Mo2Ga4", "space_group": "P6_3/mcm", "share_of_atoms": 0.562, "formation_energy_eV_per_atom": -0.443, "structure_is_from": "our own calculations"}, {"formula": "Ti2Ga3", "space_group": "P4/m", "share_of_atoms": 0.312, "formation_energy_eV_per_atom": -0.507, "structure_is_from": "the Materials Project"}, {"formula": "TiGa", "space_group": "P4/mmm", "share_of_atoms": 0.125, "formation_energy_eV_per_atom": -0.527, "structure_is_from": "the Materials Project"}], "energy_above_that_mixture_meV_per_atom": 66}, "notes_on_the_results": {"notes": ["No lower state came from starting with parallel or opposed spins. The first, coarse run had moments, which died in the relaxation."]}, "run_times": {"relaxation_and_ground_state": ["The learned potential PET-MAD, first guess at the structure, which DFT may not use (16 atoms): 15 s on 4 vCPUs (Intel Xeon).", "r²SCAN single point, 5 runs (16 atoms): from 22 s (150 k-points, light settings) to 38 s (36 k-points, spin-polarised) on 4 vCPUs (Intel Xeon), summing to 2.2 min.", "r²SCAN single point, 9 runs: from 9 s (16 atoms, 150 k-points, spin-polarised, light settings) to 61 s (32 atoms, 80 k-points, spin-polarised, light settings) on 16 vCPUs, summing to 4.7 min.", "r²SCAN relaxation, 2 runs (16 atoms, 150 k-points, spin-polarised, 5 steps): 45 to 65 s each on 16 vCPUs (Intel Xeon).", "r²SCAN single point with band energies (16 atoms, 200 k-points, bands at 180 k-points): 40 s on 16 vCPUs (Intel Xeon).", "Together these used 2.1 vCPU-hours."]}}